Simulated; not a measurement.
{"series": "Ions by the loss of Cp from MCpH, in the gas", "what_changes": "the central atom, M", "about": "These values are gathered from the members' own records, and the series may have further members that aren't given here. A pair of members is compared in the methods that have both. The methods disagree on it if two put it in opposite orders, each by more than any stated margin, and it's otherwise too close to tell if one is within that margin. Signs are counted likewise. A percentage is null where the mean size is within the margin. Agreement between methods doesn't show that they're right.", "quantities": [{"quantity": "the threshold at 0 K of dissociative attachment, with the electron on what is lost, in eV", "methods_and_checks": ["A threshold is the least energy that an electron has to bring for the parts at rest, with no barrier or resonance calculated, and a negative one means that the step gives out energy. Single points in PySCF, in a triple-zeta basis with diffuse functions (quadruple zeta for CCSD(T)), on ωB97X-D3(BJ) structures, with a shared spin–orbit shift and, unless the value is vertical, zero-point energy. A member may never have been made. Each ion has the lowest form that any start reached. Other isomers weren't searched for, and may lie lower. Thresholds of attachment aren't checked against measurements."], "members": [{"member": "e⁻ + MgCpH → MgH + Cp⁻", "ωB97M-V": 1.93, "PBE0-D3(BJ)": 1.8, "r²SCAN-D4": 1.82, "B2GP-PLYP-D3(BJ)": 1.86, "CCSD(T)": 1.93}, {"member": "e⁻ + TiCpH → TiH + Cp⁻", "ωB97M-V": 2.59, "PBE0-D3(BJ)": 2.53, "r²SCAN-D4": 2.47, "B2GP-PLYP-D3(BJ)": 2.66, "CCSD(T)": 2.88}, {"member": "e⁻ + ZrCpH → ZrH + Cp⁻", "note": "The doublet of ZrH lies too close to its quartet to be sure of its spin.", "ωB97M-V": 2.95, "PBE0-D3(BJ)": 2.89, "r²SCAN-D4": 2.77, "B2GP-PLYP-D3(BJ)": 3.12, "CCSD(T)": 3.14}, {"member": "e⁻ + HfCpH → HfH + Cp⁻", "note": "The methods disagree on the spin of HfCpH: the triplet is lower in r²SCAN-D4, by up to 0.05 eV. The relaxed HfCpH is taken as the singlet in every method. In ωB97M-V, HfCpH is a mixture of spins (⟨S²⟩ is 0.52, against 0.00 for a pure singlet), and no energy is corrected for that. Its own record has more doubts.", "ωB97M-V": 2.76, "PBE0-D3(BJ)": 2.89, "r²SCAN-D4": 2.86, "B2GP-PLYP-D3(BJ)": 2.86, "CCSD(T)": 2.69}, {"member": "e⁻ + MoCpH → MoH + Cp⁻", "note": "The quintet of MoCpH lies too close to its triplet to be sure of its spin.", "ωB97M-V": 1.35, "PBE0-D3(BJ)": 1.21, "r²SCAN-D4": 1.09, "B2GP-PLYP-D3(BJ)": 1.51, "CCSD(T)": 1.43}, {"member": "e⁻ + WCpH → WH + Cp⁻", "ωB97M-V": 2.35, "PBE0-D3(BJ)": 2.26, "r²SCAN-D4": 2.18, "B2GP-PLYP-D3(BJ)": 2.62, "CCSD(T)": 2.34}, {"member": "e⁻ + FeCpH → FeH + Cp⁻", "note": "ωB97M-V is 0.49 eV from CCSD(T) for this value, so the main value is unsure. In the reference determinant of CCSD(T), FeH is a mixture of spins (⟨S²⟩ is 4.38, against 3.75 for a pure quartet), which makes CCSD(T) and B2GP-PLYP-D3(BJ) less sure.", "ωB97M-V": 1.77, "PBE0-D3(BJ)": 1.95, "r²SCAN-D4": 1.99, "B2GP-PLYP-D3(BJ)": 2.14, "CCSD(T)": 2.26}, {"member": "e⁻ + RuCpH → RuH + Cp⁻", "ωB97M-V": 1.97, "PBE0-D3(BJ)": 1.87, "r²SCAN-D4": 1.97, "B2GP-PLYP-D3(BJ)": 2.24, "CCSD(T)": 2.27}, {"member": "e⁻ + NiCpH → NiH + Cp⁻", "note": "ωB97M-V is 0.41 eV from CCSD(T) for this value, so the main value is unsure. In the reference determinant of B2GP-PLYP-D3(BJ), NiH is a mixture of spins (⟨S²⟩ is 1.41, against 0.75 for a pure doublet), which makes B2GP-PLYP-D3(BJ) less sure.", "ωB97M-V": 0.93, "PBE0-D3(BJ)": 1.09, "r²SCAN-D4": 1.4, "B2GP-PLYP-D3(BJ)": 1.29, "CCSD(T)": 1.33}, {"member": "e⁻ + PdCpH → PdH + Cp⁻", "ωB97M-V": 0.13, "PBE0-D3(BJ)": 0.21, "r²SCAN-D4": 0.43, "B2GP-PLYP-D3(BJ)": 0.46, "CCSD(T)": 0.42}, {"member": "e⁻ + AlCpH → AlH + Cp⁻", "ωB97M-V": 0.24, "PBE0-D3(BJ)": 0.56, "r²SCAN-D4": 0.7, "B2GP-PLYP-D3(BJ)": 0.32, "CCSD(T)": 0.27}, {"member": "e⁻ + SiCpH → SiH + Cp⁻", "ωB97M-V": 1.35, "PBE0-D3(BJ)": 1.39, "r²SCAN-D4": 1.33, "B2GP-PLYP-D3(BJ)": 1.29, "CCSD(T)": 1.26}], "agreement": {"margin": 0.05, "all methods": {"on_each_member's_sign": {"agree": 12, "disagree": 0}, "on_each_pair's_order": {"agree": 56, "disagree": 8, "too_close_to_tell": 2}}, "PBE0-D3(BJ) against ωB97M-V": {"on_each_member's_sign": {"agree": 12, "disagree": 0}, "on_each_pair's_order": {"agree": 61, "disagree": 2, "too_close_to_tell": 3}, "mean_difference": 0.0275, "mean_absolute_difference_as_percent_of_the_mean_size": 7.3, "mean_absolute_difference_in_changes_between_members_as_percent_of_their_mean_size": 15.6}, "r²SCAN-D4 against ωB97M-V": {"on_each_member's_sign": {"agree": 12, "disagree": 0}, "on_each_pair's_order": {"agree": 59, "disagree": 4, "too_close_to_tell": 3}, "mean_difference": 0.0575, "mean_absolute_difference_as_percent_of_the_mean_size": 11.9, "mean_absolute_difference_in_changes_between_members_as_percent_of_their_mean_size": 26.9}, "B2GP-PLYP-D3(BJ) against ωB97M-V": {"on_each_member's_sign": {"agree": 12, "disagree": 0}, "on_each_pair's_order": {"agree": 60, "disagree": 2, "too_close_to_tell": 4}, "mean_difference": 0.171, "mean_absolute_difference_as_percent_of_the_mean_size": 11.4, "mean_absolute_difference_in_changes_between_members_as_percent_of_their_mean_size": 16.5}, "CCSD(T) against ωB97M-V": {"on_each_member's_sign": {"agree": 12, "disagree": 0}, "on_each_pair's_order": {"agree": 59, "disagree": 4, "too_close_to_tell": 3}, "mean_difference": 0.158, "mean_absolute_difference_as_percent_of_the_mean_size": 11.0, "mean_absolute_difference_in_changes_between_members_as_percent_of_their_mean_size": 20.9}}}, {"quantity": "the threshold at 0 K of dissociative ionisation, in eV", "methods_and_checks": ["A threshold is the least energy that an electron has to bring for the parts at rest, with no barrier or resonance calculated, and a negative one means that the step gives out energy. Single points in PySCF, in a triple-zeta basis with diffuse functions (quadruple zeta for CCSD(T)), on ωB97X-D3(BJ) structures, with a shared spin–orbit shift and, unless the value is vertical, zero-point energy. A member may never have been made. Each ion has the lowest form that any start reached. Other isomers weren't searched for, and may lie lower. The check that follows covers only the members that are marked as within it. On 16 measured thresholds of dissociative ionisation (of halomethanes, three hydrides and three carbonyls), ωB97M-V is off by a mean of 0.25 eV (2.1%), which passes the limit of 3% that was set beforehand, as do its trends."], "members": [{"member": "e⁻ + MgCpH → MgH⁺ + Cp + 2 e⁻", "ωB97M-V": 10.56, "PBE0-D3(BJ)": 10.6, "r²SCAN-D4": 10.59, "B2GP-PLYP-D3(BJ)": 10.66, "CCSD(T)": 10.66}, {"member": "e⁻ + TiCpH → TiH⁺ + Cp + 2 e⁻", "note": "ωB97M-V is 0.39 eV from CCSD(T) for this value, so the main value is unsure.", "ωB97M-V": 10.87, "PBE0-D3(BJ)": 10.96, "r²SCAN-D4": 11.01, "B2GP-PLYP-D3(BJ)": 11.02, "CCSD(T)": 11.26}, {"member": "e⁻ + ZrCpH → ZrH⁺ + Cp + 2 e⁻", "note": "ωB97M-V is 0.36 eV from CCSD(T) for this value, so the main value is unsure.", "ωB97M-V": 11.15, "PBE0-D3(BJ)": 11.28, "r²SCAN-D4": 11.26, "B2GP-PLYP-D3(BJ)": 11.46, "CCSD(T)": 11.51}, {"member": "e⁻ + HfCpH → HfH⁺ + Cp + 2 e⁻", "note": "The methods disagree on the spin of HfCpH: the triplet is lower in r²SCAN-D4, by up to 0.05 eV. The relaxed HfCpH is taken as the singlet in every method. In ωB97M-V, HfCpH is a mixture of spins (⟨S²⟩ is 0.52, against 0.00 for a pure singlet), and no energy is corrected for that. Its own record has more doubts.", "ωB97M-V": 11.31, "PBE0-D3(BJ)": 11.37, "r²SCAN-D4": 11.33, "B2GP-PLYP-D3(BJ)": 11.44, "CCSD(T)": 11.36}, {"member": "e⁻ + MoCpH → MoH⁺ + Cp + 2 e⁻", "note": "CCSD(T) is unsure, since its triples move it by 0.64 eV for this value. The quintet of MoCpH lies too close to its triplet to be sure of its spin.", "ωB97M-V": 10.61, "PBE0-D3(BJ)": 10.65, "r²SCAN-D4": 10.69, "B2GP-PLYP-D3(BJ)": 10.9, "CCSD(T)": 10.89}, {"member": "e⁻ + WCpH → WH⁺ + Cp + 2 e⁻", "ωB97M-V": 12.05, "PBE0-D3(BJ)": 12.11, "r²SCAN-D4": 12.07, "B2GP-PLYP-D3(BJ)": 12.36, "CCSD(T)": 12.13}, {"member": "e⁻ + FeCpH → FeH⁺ + Cp + 2 e⁻", "ωB97M-V": 11.17, "PBE0-D3(BJ)": 11.15, "r²SCAN-D4": 11.36, "B2GP-PLYP-D3(BJ)": 11.18, "CCSD(T)": 11.47}, {"member": "e⁻ + RuCpH → RuH⁺ + Cp + 2 e⁻", "note": "The methods disagree on the spin of RuH⁺: the triplet is lower in ωB97M-V, by up to 0.20 eV. The relaxed RuH⁺ is taken as the quintet in every method. CCSD(T) is unsure, since its triples move it by 0.87 eV for this value.", "ωB97M-V": 11.98, "PBE0-D3(BJ)": 11.87, "r²SCAN-D4": 11.99, "B2GP-PLYP-D3(BJ)": 12.27, "CCSD(T)": 12.23}, {"member": "e⁻ + NiCpH → NiH⁺ + Cp + 2 e⁻", "note": "ωB97M-V is 0.44 eV from CCSD(T) for this value, so the main value is unsure.", "ωB97M-V": 11.29, "PBE0-D3(BJ)": 11.31, "r²SCAN-D4": 11.62, "B2GP-PLYP-D3(BJ)": 11.27, "CCSD(T)": 11.74}, {"member": "e⁻ + PdCpH → PdH⁺ + Cp + 2 e⁻", "ωB97M-V": 10.45, "PBE0-D3(BJ)": 10.68, "r²SCAN-D4": 10.97, "B2GP-PLYP-D3(BJ)": 10.91, "CCSD(T)": 10.74}, {"member": "e⁻ + AlCpH → AlH⁺ + Cp + 2 e⁻", "ωB97M-V": 10.22, "PBE0-D3(BJ)": 10.42, "r²SCAN-D4": 10.4, "B2GP-PLYP-D3(BJ)": 10.26, "CCSD(T)": 10.37}, {"member": "e⁻ + SiCpH → SiH⁺ + Cp + 2 e⁻", "ωB97M-V": 10.86, "PBE0-D3(BJ)": 11.2, "r²SCAN-D4": 11.22, "B2GP-PLYP-D3(BJ)": 11.0, "CCSD(T)": 10.99}], "agreement": {"margin": 0.05, "all methods": {"on_each_member's_sign": {"agree": 12, "disagree": 0}, "on_each_pair's_order": {"agree": 53, "disagree": 9, "too_close_to_tell": 4}}, "PBE0-D3(BJ) against ωB97M-V": {"on_each_member's_sign": {"agree": 12, "disagree": 0}, "on_each_pair's_order": {"agree": 58, "disagree": 1, "too_close_to_tell": 7}, "mean_difference": 0.09, "mean_absolute_difference_as_percent_of_the_mean_size": 1.0, "mean_absolute_difference_in_changes_between_members_as_percent_of_their_mean_size": 20.7}, "r²SCAN-D4 against ωB97M-V": {"on_each_member's_sign": {"agree": 12, "disagree": 0}, "on_each_pair's_order": {"agree": 57, "disagree": 2, "too_close_to_tell": 7}, "mean_difference": 0.166, "mean_absolute_difference_as_percent_of_the_mean_size": 1.5, "mean_absolute_difference_in_changes_between_members_as_percent_of_their_mean_size": 27.4}, "B2GP-PLYP-D3(BJ) against ωB97M-V": {"on_each_member's_sign": {"agree": 12, "disagree": 0}, "on_each_pair's_order": {"agree": 58, "disagree": 2, "too_close_to_tell": 6}, "mean_difference": 0.184, "mean_absolute_difference_as_percent_of_the_mean_size": 1.7, "mean_absolute_difference_in_changes_between_members_as_percent_of_their_mean_size": 25.8}, "CCSD(T) against ωB97M-V": {"on_each_member's_sign": {"agree": 12, "disagree": 0}, "on_each_pair's_order": {"agree": 58, "disagree": 4, "too_close_to_tell": 4}, "mean_difference": 0.236, "mean_absolute_difference_as_percent_of_the_mean_size": 2.1, "mean_absolute_difference_in_changes_between_members_as_percent_of_their_mean_size": 23.6}}}, {"quantity": "the threshold at 0 K of dissociative attachment, with the electron on what remains, in eV", "methods_and_checks": ["A threshold is the least energy that an electron has to bring for the parts at rest, with no barrier or resonance calculated, and a negative one means that the step gives out energy. Single points in PySCF, in a triple-zeta basis with diffuse functions (quadruple zeta for CCSD(T)), on ωB97X-D3(BJ) structures, with a shared spin–orbit shift and, unless the value is vertical, zero-point energy. A member may never have been made. Each ion has the lowest form that any start reached. Other isomers weren't searched for, and may lie lower. Thresholds of attachment aren't checked against measurements."], "members": [{"member": "e⁻ + MgCpH → MgH⁻ + Cp", "ωB97M-V": 2.87, "PBE0-D3(BJ)": 2.75, "r²SCAN-D4": 2.79, "B2GP-PLYP-D3(BJ)": 2.99, "CCSD(T)": 2.88}, {"member": "e⁻ + TiCpH → TiH⁻ + Cp", "ωB97M-V": 3.7, "PBE0-D3(BJ)": 3.7, "r²SCAN-D4": 3.62, "B2GP-PLYP-D3(BJ)": 3.87, "CCSD(T)": 3.86}, {"member": "e⁻ + ZrCpH → ZrH⁻ + Cp", "note": "In the reference determinant of B2GP-PLYP-D3(BJ), ZrH⁻ is a mixture of spins (⟨S²⟩ is 2.27, against 2.00 for a pure triplet), which makes B2GP-PLYP-D3(BJ) less sure.", "ωB97M-V": 3.98, "PBE0-D3(BJ)": 4.01, "r²SCAN-D4": 3.85, "B2GP-PLYP-D3(BJ)": 4.26, "CCSD(T)": 4.01}, {"member": "e⁻ + HfCpH → HfH⁻ + Cp", "note": "The methods disagree on the spin of HfCpH: the triplet is lower in r²SCAN-D4, by up to 0.05 eV. The relaxed HfCpH is taken as the singlet in every method. In ωB97M-V, HfCpH is a mixture of spins (⟨S²⟩ is 0.52, against 0.00 for a pure singlet), and no energy is corrected for that. Its own record has more doubts.", "ωB97M-V": 4.32, "PBE0-D3(BJ)": 4.17, "r²SCAN-D4": 4.04, "B2GP-PLYP-D3(BJ)": 4.46, "CCSD(T)": 4.2}, {"member": "e⁻ + MoCpH → MoH⁻ + Cp", "note": "The methods disagree on the spin of MoH⁻: the septet is lower in PBE0-D3(BJ) and r²SCAN-D4, by up to 0.05 eV. The relaxed MoH⁻ is taken as the quintet in every method. The quintet of MoCpH lies too close to its triplet to be sure of its spin. Its own record has more doubts.", "ωB97M-V": 2.6, "PBE0-D3(BJ)": 2.59, "r²SCAN-D4": 2.42, "B2GP-PLYP-D3(BJ)": 2.93, "CCSD(T)": 2.67}, {"member": "e⁻ + WCpH → WH⁻ + Cp", "note": "In the reference determinant of B2GP-PLYP-D3(BJ), WH⁻ is a mixture of spins (⟨S²⟩ is 6.48, against 6.00 for a pure quintet), which makes B2GP-PLYP-D3(BJ) less sure.", "ωB97M-V": 3.14, "PBE0-D3(BJ)": 3.24, "r²SCAN-D4": 3.12, "B2GP-PLYP-D3(BJ)": 3.62, "CCSD(T)": 3.14}, {"member": "e⁻ + FeCpH → FeH⁻ + Cp", "ωB97M-V": 2.86, "PBE0-D3(BJ)": 2.86, "r²SCAN-D4": 2.76, "B2GP-PLYP-D3(BJ)": 3.13, "CCSD(T)": 3.14}, {"member": "e⁻ + RuCpH → RuH⁻ + Cp", "note": "In ωB97M-V, RuH⁻ is a mixture of spins (⟨S²⟩ is 2.32, against 2.00 for a pure triplet), and no energy is corrected for that.", "ωB97M-V": 3.09, "PBE0-D3(BJ)": 3.0, "r²SCAN-D4": 2.95, "B2GP-PLYP-D3(BJ)": 3.56, "CCSD(T)": 3.34}, {"member": "e⁻ + NiCpH → NiH⁻ + Cp", "note": "The methods disagree on the spin of NiH⁻: the singlet is lower in B2GP-PLYP-D3(BJ), by up to 0.58 eV. The relaxed NiH⁻ is taken as the triplet in every method.", "ωB97M-V": 2.37, "PBE0-D3(BJ)": 2.35, "r²SCAN-D4": 2.48, "B2GP-PLYP-D3(BJ)": 2.75, "CCSD(T)": 2.71}, {"member": "e⁻ + PdCpH → PdH⁻ + Cp", "ωB97M-V": 0.9, "PBE0-D3(BJ)": 0.82, "r²SCAN-D4": 0.83, "B2GP-PLYP-D3(BJ)": 0.98, "CCSD(T)": 0.91}, {"member": "e⁻ + AlCpH → AlH⁻ + Cp", "ωB97M-V": 1.97, "PBE0-D3(BJ)": 1.97, "r²SCAN-D4": 1.96, "B2GP-PLYP-D3(BJ)": 2.04, "CCSD(T)": 1.88}, {"member": "e⁻ + SiCpH → SiH⁻ + Cp", "ωB97M-V": 2.0, "PBE0-D3(BJ)": 1.78, "r²SCAN-D4": 1.55, "B2GP-PLYP-D3(BJ)": 1.99, "CCSD(T)": 1.83}], "agreement": {"margin": 0.05, "all methods": {"on_each_member's_sign": {"agree": 12, "disagree": 0}, "on_each_pair's_order": {"agree": 61, "disagree": 2, "too_close_to_tell": 3}}, "PBE0-D3(BJ) against ωB97M-V": {"on_each_member's_sign": {"agree": 12, "disagree": 0}, "on_each_pair's_order": {"agree": 63, "disagree": 0, "too_close_to_tell": 3}, "mean_difference": -0.0467, "mean_absolute_difference_as_percent_of_the_mean_size": 2.4, "mean_absolute_difference_in_changes_between_members_as_percent_of_their_mean_size": 9.2}, "r²SCAN-D4 against ωB97M-V": {"on_each_member's_sign": {"agree": 12, "disagree": 0}, "on_each_pair's_order": {"agree": 62, "disagree": 1, "too_close_to_tell": 3}, "mean_difference": -0.119, "mean_absolute_difference_as_percent_of_the_mean_size": 4.9, "mean_absolute_difference_in_changes_between_members_as_percent_of_their_mean_size": 14.0}, "B2GP-PLYP-D3(BJ) against ωB97M-V": {"on_each_member's_sign": {"agree": 12, "disagree": 0}, "on_each_pair's_order": {"agree": 63, "disagree": 0, "too_close_to_tell": 3}, "mean_difference": 0.232, "mean_absolute_difference_as_percent_of_the_mean_size": 8.3, "mean_absolute_difference_in_changes_between_members_as_percent_of_their_mean_size": 17.4}, "CCSD(T) against ωB97M-V": {"on_each_member's_sign": {"agree": 12, "disagree": 0}, "on_each_pair's_order": {"agree": 61, "disagree": 0, "too_close_to_tell": 5}, "mean_difference": 0.0642, "mean_absolute_difference_as_percent_of_the_mean_size": 4.5, "mean_absolute_difference_in_changes_between_members_as_percent_of_their_mean_size": 17.3}}}]}